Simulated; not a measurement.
{"formula": "Th4P3N2", "space_group": "C2/m", "property": "relaxed structure and formation energy", "method": {"name": "r²SCAN", "program": "our DFT code", "known_error": "On compounds other than oxides and halides in our tests, it missed measured formation enthalpies by 0.06 eV per atom and volumes by 1.6% on average. Its competing phases and elements may have used any of our builds. Put on one zero, their energies agreed within 0.13 meV per atom in nine of ten, but about one magnetic run in fifty ended in another state."}, "notes": ["A learned potential took the relaxation's first steps, and DFT finished it. No distortion of lower symmetry was looked for, except any that an order of spins or orbitals brings, so the crystal may be unstable against one.", "The values with spin–orbit coupling rest on a further run, with no atom moved. All the others leave it out. In our tests on ThN and ThTe, the coupling raised the formation energy by 0.01 eV per atom in our DFT code, but by 0.06 and 0.03 in VASP.", "The hull is built from a list of measured and predicted phases of these elements, in the same method. Most of those were relaxed by a learned potential and then loosely by DFT, which in a few left the potential's cell as it was.", "In our tests the cohesive energies of Th to Cm missed by up to 1 eV per atom.", "The states at the Fermi level are averaged over about 0.1 eV.", "A label such as Th1 counts that element's sites, in the structure's order.", "The formation energy is relative to fcc Th, black P (measured enthalpies usually start from red P or else from white P, which lies higher) and N₂ molecules.", "Our list of phases has no other structure of this formula, so none was compared.", "Thorium has no stable isotope, so this crystal is radioactive."], "values": {"formation_energy_eV_per_atom": -1.772, "energy_above_hull_meV_per_atom": 56, "cohesive_energy_eV_per_atom": 6.61, "band_gap_eV": 0.0, "states_at_fermi_level_per_eV_per_atom": 0.3, "unenhanced_sommerfeld_coefficient_mJ_per_K2_per_mol_of_atoms": 0.72, "density_g_per_cm3": 8.68, "volume_Å3_per_atom": 22.3, "magnetic_order": "none", "formation_energy_with_spin_orbit_eV_per_atom": -1.773, "band_gap_with_spin_orbit_eV": 0.0, "states_at_fermi_level_with_spin_orbit_per_eV_per_atom": 0.3, "dimensions_of_bonding": 3, "is_polar": false, "nearest_neighbours_Å": {"Th–N": 2.27, "Th–P": 2.86}, "neighbours": {"Th1": "3 N (1 at 2.38 and 2 at 2.40 Å) and 5 P (1 at 3.06, 2 at 3.16 and 2 at 3.57 Å)", "Th2": "1 N at 2.27 Å, 5 P (2 at 2.86, 2 at 2.94 and 1 at 3.16 Å) and 8 Th at 3.74 to 4.07 Å [ThNP₅ octahedron, uneven bonds, angles 84 to 100°]", "P1": "6 Th (4 at 2.86 and 2 at 3.06 Å)", "P2": "7 Th (2 at 2.94, 3 at 3.16 and 2 at 3.57 Å)", "N": "4 Th (1 at 2.27, 1 at 2.38 and 2 at 2.40 Å)"}, "lowest_mixture_of_other_formulas": [{"formula": "Th3P2N2", "space_group": "R-3m", "share_of_atoms": 0.778, "formation_energy_eV_per_atom": -1.853, "structure_is_from": "our own calculations"}, {"formula": "ThP", "space_group": "Fm-3m", "share_of_atoms": 0.222, "formation_energy_eV_per_atom": -1.741, "structure_is_from": "the Materials Project"}], "energy_above_that_mixture_meV_per_atom": 56}, "structure": {"cell": {"a": 13.144, "b": 4.027, "c": 9.195, "beta": 124.43}, "sites": [["Th", "4i", 0.1021, 0, 0.3928], ["Th", "4i", 0.3146, 0, 0.8856], ["P", "2a", 0, 0, 0], ["P", "4i", 0.3825, 0, 0.2744], ["N", "4i", 0.3124, 0, 0.6368]], "relaxed_in": "r²SCAN", "before_relaxation": {"source": "a calculated one from the Alexandria database", "space_group": "C2/m", "cell": {"a": 13.098, "b": 4.031, "c": 9.16, "beta": 124.35}, "sites": [["Th", "4i", 0.1016, 0, 0.3925], ["Th", "4i", 0.3141, 0, 0.8866], ["P", "2a", 0, 0, 0], ["P", "4i", 0.3831, 0, 0.2774], ["N", "4i", 0.3127, 0, 0.6372]]}}, "notes_on_the_results": {"notes": ["Through its 5 P and 3 N, Th1 shares faces with 4 Th, edges with 9 Th, and corners with 7 Th. Through its 5 P and 1 N, Th2 shares a face with 1 Th, edges with 10 Th, and corners with 8 Th (Th–P–Th 115 to 180°).", "The relaxed crystal is itself among the listed phases, one from Alexandria.", "No lower state came from starting with parallel spins."]}, "run_times": {"relaxation_and_ground_state": ["The learned potential PET-MAD, first guess at the structure, which DFT may not use (9 atoms): 10 s on 4 vCPUs (AMD EPYC).", "Our DFT code, r²SCAN single point, 2 runs (9 atoms): 14 s (180 k-points, light settings) and 28 s (60 k-points, spin-polarised) on 4 vCPUs (Intel Xeon).", "Our DFT code, r²SCAN single point, 3 runs (9 atoms): from 4 s to 10 s (both of those: 180 k-points, spin-polarised, light settings) on 16 vCPUs, summing to 20 s.", "Our DFT code, r²SCAN relaxation (9 atoms, 200 k-points, 6 steps): 15 s on 16 vCPUs (Intel Xeon).", "Our DFT code, r²SCAN single point with band energies (9 atoms, 240 k-points, bands at 315 k-points): 34 s on 16 vCPUs (Intel Xeon).", "Our DFT code, r²SCAN single point with density of states (9 atoms, 108 k-points, 864-point k-mesh for the density of states): 11 s on 16 vCPUs (Intel Xeon).", "Our DFT code, r²SCAN+SOC single point with density of states (9 atoms, 108 k-points, 864-point k-mesh for the density of states): 46 s on 16 vCPUs (Intel Xeon).", "Together these used 37 vCPU-minutes."]}}